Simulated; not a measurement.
{"formula": "Cs2PbCd2S4", "space_group": "C2/m", "property": "effective masses", "method": {"name": "r²SCAN+rVV10 without spin–orbit coupling or phonons, as the bare bands' conductivity masses, averaged over each edge's carriers at 300 K", "program": "The DFT code and BoltzTraP2 26.3.1", "known_error": "Without spin–orbit coupling, masses in compounds of Tl, Pb, Bi, Po or At can be far off, and in our tests on two lead chalcogenides were about four times the measured ones or more."}, "notes": ["A carrier's mass is the harmonic mean over directions.", "The distance to the next band is the least at one k-point, among the states within 0.1 eV of the edge.", "Spin–orbit coupling on its heavy atoms can change the masses markedly.", "Coordinates of k are in the reciprocal axes of the conventional cell.", "The remaining notes are on the crystal's structure and ground state.", "The gap in r²SCAN+rVV10 is typically 20 to 30% too narrow, by our tests.", "With spin–orbit coupling a gap in r²SCAN+rVV10 is usually too narrow, so it needn't be nearer the real one than the gap without."], "values": {"electron_mass_mₑ": 0.55, "electron_masses_by_direction_mₑ": {"at 4° from a": 0.39, "along b": 0.42, "at 4° from the normal to the ab plane": 1.9}, "electron_density_of_states_mass_mₑ": 1.0, "effective_density_of_conduction_states_at_300_K_per_cm3": 2.5e+19, "conduction_bottom_at": "near k = (0.18, 0, 0.11)", "distance_to_the_next_conduction_band_eV": 0.3, "hole_mass_mₑ": 1.5, "hole_masses_by_direction_mₑ": {"along b": 0.91, "along c": 1.6, "normal to the bc plane": 3.5}, "hole_density_of_states_mass_mₑ": 2.5, "effective_density_of_valence_states_at_300_K_per_cm3": 1e+20, "valence_top_at": "near k = (0.98, 0.22, −0.5)", "distance_to_the_next_valence_band_eV": 0.78}, "structure": {"cell": {"a": 16.189, "b": 4.277, "c": 8.107, "beta": 108.68}, "sites": [["Cs", "4i", 0.1276, 0, 0.5387], ["Pb", "2a", 0, 0, 0], ["Cd", "4i", 0.3315, 0, 0.0221], ["S", "4i", 0.2053, 0, 0.1678], ["S", "4i", 0.479, 0, 0.2389]], "relaxed_in": "r²SCAN+rVV10", "starting_structure": "a calculated one from the Alexandria database"}, "ground_state": {"method": "r²SCAN+rVV10", "program": "dft", "energy_above_hull_meV_per_atom": 8, "magnetic_order": "none"}, "run_times": {"this_property": ["r²SCAN+rVV10 single point with band energies, 6 runs (9 atoms, 36 k-points): from 5 s (bands at 247 k-points) to 13 s (bands at 320 k-points) on 16 vCPUs, summing to 57 s.", "r²SCAN+rVV10 single point with band energies (9 atoms, 36 k-points, bands at 2 k-points): 7 s on 4 vCPUs (Intel Xeon).", "BoltzTraP2, band interpolation and Boltzmann transport (9 atoms, 3 bands, 698 irreducible k-points): 26 s on 4 vCPUs (Intel Xeon).", "Together these used 17 vCPU-minutes."]}}